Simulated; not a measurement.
{"formula": "Ca5Al6O14", "space_group": "Cmc2_1", "property": "electronic permittivity and Born charges", "method": {"name": "HSE06 perturbation theory, with the ions held, on the structure from r²SCAN", "program": "dft", "known_error": "In our tests of HSE06 on 19 crystals without moments, the electronic permittivity was typically 2% from the measured one, and at worst 35% too low."}, "notes": ["The indices and the reflectance, at normal incidence, hold well below the gap and above the vibrations, and the polarisability is by Clausius and Mossotti's relation. A single permittivity is a mean over directions, and the single index and the reflectance follow from the mean electronic permittivity. The principal indices are listed lowest first, and the birefringence is their spread.", "Tensors have x along a and y in the plane of a and b, and a Born tensor is that of the atom at its site's listed position, with a row for each direction of the field. An element's sites are numbered in the structure's order.", "The structure's stability wasn't tested in HSE06.", "The remaining notes are on the crystal's structure and ground state.", "The gap in r²SCAN is typically 20 to 30% too narrow, by our tests."], "structure": {"cell": {"a": 11.264, "b": 10.977, "c": 10.283}, "sites": [["Ca", "4a", 0, 0.0245, 0], ["Ca", "8b", 0.1416, 0.3182, 0.0423], ["Ca", "8b", 0.1586, 0.3936, 0.4917], ["Al", "4a", 0, 0.201, 0.3019], ["Al", "4a", 0, 0.4988, 0.7785], ["Al", "8b", 0.1435, 0.1459, 0.7325], ["Al", "8b", 0.2442, 0.0985, 0.2657], ["O", "4a", 0, 0.1272, 0.6737], ["O", "4a", 0, 0.1987, 0.1329], ["O", "4a", 0, 0.3544, 0.3528], ["O", "4a", 0, 0.4929, 0.1093], ["O", "8b", 0.1271, 0.4358, 0.8562], ["O", "8b", 0.1263, 0.1317, 0.3703], ["O", "8b", 0.1593, 0.1488, 0.9015], ["O", "8b", 0.2152, 0.2767, 0.6656], ["O", "8b", 0.2261, 0.0249, 0.6566]], "relaxed_in": "r²SCAN", "starting_structure": "a measured one from the Crystallography Open Database"}, "values": {"electronic_permittivity": 2.81, "refractive_index": 1.68, "principal_refractive_indices": [1.673, 1.675, 1.678], "birefringence": 0.005, "reflectance_below_the_gap": 0.064, "electronic_polarisability_Å3_per_formula_unit": 28.5, "electronic_permittivity_tensor": [[2.81, 0, 0], [0, 2.82, 0], [0, 0, 2.8]], "born_charges_e": [{"site": "Ca1", "mean": 2.38, "tensor": [[2.32, 0, 0], [0, 2.43, 0.04], [0, 0.03, 2.37]]}, {"site": "Ca2", "mean": 2.31, "tensor": [[2.16, -0.02, -0.08], [0, 2.47, -0.05], [-0.07, 0, 2.31]]}, {"site": "Ca3", "mean": 2.34, "tensor": [[2.41, -0.2, 0.13], [-0.21, 2.17, -0.01], [0.1, 0.02, 2.44]]}, {"site": "Al1", "mean": 2.46, "tensor": [[2.53, 0, 0], [0, 2.48, -0.08], [0, 0, 2.37]]}, {"site": "Al2", "mean": 2.53, "tensor": [[2.67, 0, 0], [0, 2.31, -0.04], [0, -0.05, 2.63]]}, {"site": "Al3", "mean": 2.52, "tensor": [[2.52, 0.08, 0.03], [0.12, 2.56, 0.04], [-0.04, 0.01, 2.47]]}, {"site": "Al4", "mean": 2.56, "tensor": [[2.57, -0.08, -0.02], [-0.05, 2.68, -0.02], [0.05, -0.07, 2.43]]}, {"site": "O1", "mean": -1.86, "tensor": [[-2.42, 0, 0], [0, -1.5, -0.18], [0, -0.16, -1.66]]}, {"site": "O2", "mean": -1.97, "tensor": [[-1.88, 0, 0], [0, -1.89, 0.04], [0, 0.05, -2.15]]}, {"site": "O3", "mean": -1.93, "tensor": [[-1.72, 0, 0], [0, -2.33, -0.04], [0, -0.14, -1.74]]}, {"site": "O4", "mean": -1.95, "tensor": [[-1.99, 0, 0], [0, -1.77, 0.02], [0, 0.02, -2.09]]}, {"site": "O5", "mean": -1.91, "tensor": [[-2.03, 0.26, -0.01], [0.29, -1.75, 0.11], [0.06, 0.02, -1.95]]}, {"site": "O6", "mean": -1.84, "tensor": [[-2.15, 0.2, 0.05], [0.18, -1.73, 0.07], [0.06, 0.07, -1.66]]}, {"site": "O7", "mean": -1.98, "tensor": [[-1.89, -0.02, -0.05], [-0.02, -1.85, -0.13], [-0.06, -0.14, -2.19]]}, {"site": "O8", "mean": -1.93, "tensor": [[-1.62, -0.12, 0.09], [-0.14, -2.26, 0.04], [0.11, 0.01, -1.91]]}, {"site": "O9", "mean": -1.89, "tensor": [[-1.73, 0.2, 0.21], [0.16, -2.13, 0.02], [0.18, 0.03, -1.81]]}]}, "ground_state": {"method": "r²SCAN", "program": "dft", "energy_above_hull_meV_per_atom": 0, "magnetic_order": "none"}, "run_times": {"this_property": ["HSE06 single point (50 atoms, 4 k-points): 63 s on 16 vCPUs (AMD EPYC).", "HSE06 DFPT permittivity and Born charges with their ground state (50 atoms, 4 k-points): 12 min on 16 vCPUs (AMD EPYC).", "Together these used 3.6 vCPU-hours."]}}